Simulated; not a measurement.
{"formula": "HfSi2O6", "space_group": "C2/c", "property": "effective masses", "method": {"name": "r²SCAN without spin–orbit coupling or phonons, as the bare bands' conductivity masses, averaged over each edge's carriers at 300 K", "program": "The DFT code and BoltzTraP2 26.3.1"}, "notes": ["A carrier's mass is the harmonic mean over directions.", "The distance to the next band is the least at one k-point, among the states within 0.1 eV of the edge.", "Values are capped at 50 mₑ. A heavier mass is only rough, and the interpolation's noise can make it far too light.", "Coordinates of k are in the reciprocal axes of the conventional cell.", "The remaining notes are on the crystal's structure and ground state.", "The gap in r²SCAN is typically 20 to 30% too narrow, by our tests."], "caution": "Some of these results are doubtful; see the notes after them.", "values": {"electron_mass_mₑ": 5.5, "electron_masses_by_direction_mₑ": {"at 4° from c": 2.6, "at 4° from the normal to the bc plane": 11, "along b": 14}, "electron_density_of_states_mass_mₑ": 12, "effective_density_of_conduction_states_at_300_K_per_cm3": 9.8e+20, "conduction_bottom_at": "near k = (0.37, 0.23, −0.34)", "distance_to_the_next_conduction_band_eV": 0.0, "hole_mass_mₑ": 3.6, "hole_masses_by_direction_mₑ": {"along c": 1.9, "along b": 3.4, "normal to the bc plane": "over 50"}, "hole_density_of_states_mass_mₑ": 6.9, "effective_density_of_valence_states_at_300_K_per_cm3": 4.6e+20, "valence_top_at": "zone-boundary point k = (1, 0, 0)", "distance_to_the_next_valence_band_eV": 0.0}, "structure": {"cell": {"a": 9.849, "b": 9.136, "c": 5.369, "beta": 109.33}, "sites": [["Hf", "4e", 0, 0.1151, 0.25], ["Si", "8f", 0.2007, 0.4197, 0.2424], ["O", "8f", 0.1218, 0.0649, 0.6415], ["O", "8f", 0.1444, 0.2534, 0.2117], ["O", "8f", 0.1441, 0.4996, 0.9586]], "relaxed_in": "r²SCAN", "starting_structure": "a calculated one from the Alexandria database"}, "ground_state": {"method": "r²SCAN", "program": "dft", "energy_above_hull_meV_per_atom": 50, "magnetic_order": "none"}, "notes_on_the_results": {"notes": ["Holes, whose edge lies at the zone-boundary point k = (1, 0, 0): 1.89 mₑ along c, 3.42 along b and 55 normal to the bc plane, with a harmonic mean of 3.58. Their density-of-states mass, with all bands and valleys, is 6.93 mₑ. At the edge's own wavevector, the next band lies 0.18 eV lower. Among the states within 0.1 eV of the edge, that vertical distance falls to zero.", "HSE06 puts the valence top at Γ, so the holes' masses may differ from these."], "on_the_method": {"known_error": "We have no test on bands as narrow as its electrons' and holes', whose masses depend strongly on the functional, and whose real carriers often hop as small polarons."}}, "run_times": {"this_property": ["r²SCAN single point with band energies, 5 runs (18 atoms, 45 k-points): from 10 s (bands at 84 k-points) to 22 s (bands at 274 k-points) on 16 vCPUs, summing to 87 s.", "r²SCAN single point with band energies (18 atoms, 45 k-points, bands at 1 k-point): 10 s on 4 vCPUs (AMD EPYC).", "BoltzTraP2, band interpolation and Boltzmann transport (18 atoms, 8 bands, 616 irreducible k-points): 10 s on 4 vCPUs (AMD EPYC).", "Together these used 25 vCPU-minutes."]}}